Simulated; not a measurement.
{"formula": "Zr3Fe2Si3", "space_group": "Cmcm", "property": "magnetic moments under pressure", "method": {"name": "r²SCAN, from cells of slightly less and more volume with the shape and atoms relaxed, at 0 K", "program": "dft", "known_error": "In our tests of r²SCAN on three strongly magnetic metals, the net moment's fall with pressure was within 12% of the measured one in two of them, but three times too small in YFe₂, and in 29 crystals whose d ln m/d ln V was 1 or more, another meta-GGA found no magnetic order in half, and typically differed by a factor of two in the rest."}, "notes": ["The remaining notes are on the crystal's structure and ground state.", "r²SCAN puts the magnetic metals Cr, Fe and Co too low in energy beside many of their compounds, so one that has been made can seem unstable, most of all where that element is among its competing phases.", "r²SCAN can give a metal moments that are too large, or that the real one lacks, and can choose the wrong order."], "caution": "The crystal's structure or ground state is in some doubt; see the notes after the results.", "values": {"log_moment_slope_with_log_volume": 1.7, "hydrostatic_bulk_modulus_GPa": 146}, "structure": {"cell": {"a": 3.831, "b": 10.148, "c": 13.158}, "sites": [["Zr", "4c", 0, 0.1327, 0.25], ["Zr", "8f", 0, 0.4227, 0.1157], ["Fe", "8f", 0, 0.2766, 0.5836], ["Si", "4c", 0, 0.8335, 0.25], ["Si", "8f", 0, 0.1099, 0.042]], "relaxed_in": "r²SCAN", "starting_structure": "a calculated one from the Materials Project"}, "ground_state": {"method": "r²SCAN", "program": "dft", "energy_above_hull_meV_per_atom": 27, "magnetic_order": "antiferromagnetic", "kind_of_order_is_decided_in_this_method": false}, "notes_on_the_results": {"notes": ["With 2% less and more volume (steps of 0.02 in ln V), and the shape and atoms relaxed, in the same magnetic order, the pressure changes by +3.05 and −2.80 GPa, which is a bulk modulus of 146 GPa. Each 1% of volume changes a by 0.28%, b by 0.39% and c by 0.33%.", "The integral of the spin density's size, which is 0.67 μB per atom, changes by −3.48% when squeezed and by +3.31% when stretched, so d ln m/d ln V is 1.70.", "The remaining notes are on the crystal's structure and ground state.", "The magnetic order is undecided, since the lowest states are too close to rank with confidence.", "In its magnetic order, a distortion shifts atoms by up to 0.02 Å, which is averaged out in the structure that is given."]}, "run_times": {"this_property": ["r²SCAN relaxation in a fixed cell, 7 runs (32 atoms, 210 k-points, spin-polarised): from 2.4 min (4 steps) to 3.2 min (5 steps) on 16 vCPUs (AMD EPYC), summing to 20 min."]}}